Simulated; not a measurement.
{"material": "amorphous Ge₃₀As₂₈Si₁₂Se₃₀", "nominal_atomic_percent": {"As": 28.0, "Ge": 30.0, "Se": 30.0, "Si": 12.0}, "how_its_cells_were_made": "A learned potential (a NEP) cooled 6 melts of about 100 atoms (starting temperature 1200 K) at 0.7 K/ps, under 0.3 GPa, and another, PET-MAD, annealed them. VASP, in r²SCAN+rVV10 without spin, then relaxed each glass's atoms and volume at 0 K. The melts were cooled under a load, which was chosen to bring six trial glasses near their measured densities. So fast a quench leaves more disorder than a real glass has, and the composition may really crystallise or unmix.", "cells": 6, "density": {"method": "The volume that VASP's r²SCAN+rVV10 gave after the learned potential's quench.", "known_error": "It was about 4% under the measured density in 32 chalcogenide glasses and films.", "g_per_cm3": 4.5}, "thermal_conductivity": {"method": "Calculated by the harmonic theory of Allen and Feldman, in r²SCAN+rVV10 without spin, by our plane-wave PAW DFT code. That relaxed each cell's atoms again at its volume, to 0.003 eV/Å, and found its force constants by perturbation theory, at 300 eV and Γ. They were interpolated to 4×4×4 wavevectors, with the long-ranged forces of the Born charges. Those forces are left out in cells 3, 4, 5 and 6, where the filled and empty levels at that k-point, which may be a defect's, lie within 0.5 eV, and the levels there are smeared by 0.05 eV. A mode's diffusivity sums its couplings to the others by the heat flux, and we gave that sum's delta function a Gaussian's standard deviation of 0.49 to 0.52 meV, which is four spacings of the lower half of the modes. The modes have Bose–Einstein statistics, and the structure is frozen at every temperature. Anharmonicity, the long free paths of sound waves, any electrons' heat and a film's interfaces are left out.", "known_error": "It usually reads low, and it failed its check on changes. For about 35 chalcogenide glasses and films at room temperature, it gave a median of about 0.75 of the measured value, and 0.6 to 1.15 for eight in ten. Most bulk selenides read about 0.7, as did Ge₂Sb₂Te₅, the best-measured film, while one laboratory's films and two Te-rich glasses mostly read high. It followed the changes among bulk Ge–Ga–Se glasses, but among like tellurides it did worse than assuming none. Other temperatures are unchecked, and many such glasses soften or crystallise below 600 K.", "numerical_tests": "In tests on about ten chalcogenide cells, another k-point moved the value at 300 K by up to 4%, and the recommended 500 eV by about 1% at most. Leaving out the Born charges' forces lowered it by 2 to 6%. VASP's force constants, with our own sum, gave 7% more in one cell. Twice the atoms moved GeSe₂'s by −1 ± 3%.", "at_300_k_w_per_m_k": 0.198, "its_standard_error_over_the_cells": 0.004, "by_cell_at_300_k_w_per_m_k": {"1": 0.188, "2": 0.211, "3": 0.184, "4": 0.205, "5": 0.201, "6": 0.197}, "thermal_diffusivity_at_300_k_mm2_per_s": 0.132, "by_temperature_w_per_m_k": {"100 K": 0.174, "150 K": 0.187, "200 K": 0.193, "250 K": 0.196, "300 K": 0.198, "400 K": 0.199, "500 K": 0.2, "600 K": 0.2}}, "minimum_thermal_conductivity": {"method": "Cahill and Pohl's formula, for comparison, with the speeds of sound from Voigt's averages of VASP's r²SCAN+rVV10 elastic constants. For those a learned potential proposed how the ions follow a strain.", "known_error": "It reads high. For about 35 chalcogenides, the value at 300 K was a median 1.3 times the measured one, and 1.1 to 2.1 for eight in ten. Such cells' Young's moduli average about 14% under the measured ones, so the speeds are probably a little low.", "longitudinal_and_transverse_speeds_km_per_s": [3.08, 1.74], "at_300_k_w_per_m_k": 0.41, "at_high_temperature_w_per_m_k": 0.42}, "thermodynamics": {"method": "Our harmonic sums over the same r²SCAN+rVV10 modes of our DFT code, at constant volume.", "known_error": "They weren't checked against measurements. They leave out anharmonicity, expansion, the glass transition and the configurational entropy.", "heat_capacity_j_per_g_k": {"100 K": 0.225, "150 K": 0.278, "200 K": 0.306, "250 K": 0.322, "300 K": 0.332, "400 K": 0.342, "500 K": 0.347, "600 K": 0.35}, "vibrational_entropy_at_300_k_j_per_k_and_mole_of_atoms": 36.2, "zero_point_energy_mev_per_atom": 32.1}, "vibrations": {"method": "Our sums over the same harmonic r²SCAN+rVV10 modes and Allen–Feldman diffusivities of our DFT code, with the cells pooled. A participation ratio is 1 where all atoms share a mode's energy equally.", "known_error": "They weren't checked against measurements. In four cells of various glasses, VASP's wavenumbers agreed within about 5 cm⁻¹ (root mean square). So small a cell describes the lowest band poorly, and overstates a localised mode's participation ratio.", "columns": ["per cent of the modes", "their mean diffusivity in mm²/s", "per cent of the conductivity at 300 K", "their mean participation ratio at Γ", "per cent of the infrared intensity at Γ, by the Born charges of cells 1 and 2"], "by_wavenumber_per_cm": {"0 to 50": [9.2, 0.418, 31.2, 0.41, 2.0], "50 to 100": [23.4, 0.22, 41.5, 0.45, 7.3], "100 to 150": [17.4, 0.121, 16.7, 0.39, 10.8], "150 to 200": [12.6, 0.054, 5.2, 0.24, 14.9], "200 to 250": [16.5, 0.032, 3.9, 0.18, 19.3], "250 to 300": [9.1, 0.015, 1.0, 0.1, 7.7], "300 to 350": [1.7, 0.003, 0.0, 0.02, 3.8], "350 to 400": [5.1, 0.008, 0.2, 0.03, 18.4], "400 to 450": [4.4, 0.008, 0.2, 0.04, 15.3], "450 to 500": [0.5, 0.001, 0.0, 0.03, 0.4], "500 to 550": [0.1, 0.0, 0.0, 0.02, 0.1]}}, "run_times": ["r²SCAN+rVV10 relaxation, perturbation theory with a field and Allen–Feldman sums in our DFT code, 2 runs (100 atoms): 845 to 885 s each on 16 vCPUs (AMD EPYC).", "r²SCAN+rVV10 relaxation, perturbation theory and Allen–Feldman sums in our DFT code, 4 runs (100 atoms): 704 to 882 s each on 16 vCPUs (AMD EPYC)."]}